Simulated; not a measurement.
{"formula": "HfTi2", "space_group": "P-62m", "property": "optical response and colour of a metal", "method": {"name": "r²SCAN", "program": "dft", "known_error": "In our tests on 21 metals, its reflectance near 633 nm missed the measured one by 4 percentage points in the median, but by 19 to 28 in copper, TiN and AuAl₂, and in an earlier test by 38 in VN."}, "notes": ["The spectrum is that of independent particles, without local fields or spin–orbit coupling. The free electrons' damping isn't calculated, but taken as 0.1 eV. The transitions between bands are smeared by 0.1 eV, and their lifetimes, which would smooth peaks and dips, are left out.", "A reflectance is a flat surface's at normal incidence, and the colour is that of its mirror reflection in daylight. They and ε are means over polarisations. The film is free-standing and has that mean ε, and the sunlight is AM1.5G. The sphere is far smaller than the wavelength, and a value for a range is a mean over photon energy.", "The lowest plasmon is taken as the first energy at which ε₁ rises through zero with an ε₂ under 2, or under 5 if that zero is sharp. The strongest peak of energy loss can lie far higher. Over 8 eV ε₁ often grazes zero, so the plasmon can be many eV wide, and another zero could have counted. Its energy hasn't been tested against measurement."], "structure": {"cell": {"a": 5.273, "c": 4.744}, "sites": [["Hf", "2c", "1/3", "2/3", 0], ["Ti", "1a", 0, 0, 0], ["Ti", "3g", 0.3158, 0, 0.5]], "relaxed_in": "r²SCAN", "starting_structure": "a calculated one from the Open Quantum Materials Database"}, "values": {"unscreened_plasma_energy_of_free_electrons_eV": 2.86, "least_unscreened_plasma_energy_over_polarisations_eV": 2.76, "polarisation_of_plasmon_and_onset": "none, as they are those of the mean ε", "lowest_plasmon_eV": 9.58, "interband_onset_eV": null, "reflectance_percent": {"450 nm": 59, "550 nm": 60, "633 nm": 60, "650 nm": 60}, "permittivity_at_633_nm": {"ε1": 0.57, "ε2": 28}, "interband_ε2": {"0.5 eV": 45, "0.75 eV": 49, "1 eV": 40, "1.25 eV": 37, "1.5 eV": 31, "2 eV": 28, "3 eV": 15, "5 eV": 7.6}, "colour_CIELAB": {"L*": 82, "a*": 0, "b*": 1, "C*": 1}, "sunlight_absorbed_by_an_opaque_piece_percent": 40, "daylight_through_a_10_nm_film_percent": 17, "width_of_hyperbolic_range_eV": 0.0, "absorption_of_a_small_sphere_in_water_um2_per_um3": {"400 to 700 nm": 12, "700 to 1350 nm": 3.8}, "mean_interband_ε2_from_800_to_2500_nm": 40}, "ground_state": {"method": "r²SCAN", "program": "dft", "energy_above_hull_meV_per_atom": 62, "magnetic_order": "none"}, "notes_on_the_results": {"notes": ["The free electrons' plasma energy is 2.86 eV (2.8 across c and 3.0 along c). The mean ε₁ first rises through zero at 0.55 eV, but with an ε₂ of 49 that is too damped to count as a plasmon. The lowest zero that is sharp, or has little loss, is the plasmon at 9.58 eV.", "The mean ε₂ of the transitions between bands is already over 1 at 0.3 eV, the lowest energy that is looked at, so no onset is given. A clear window, in which it stays under 1 just above the plasmon, is looked for only where the plasmon lies under 5 eV.", "At 633 nm, by axis, ε is 5.6 + 30i across c and −9.6 + 25i along c. Depending on the polarisation, it reflects 57% across c and 65% along c, a contrast of 8 points.", "The absorption of a small sphere of it in water has no strong, clear peak between 0.5 and 5 eV, but rises to 69 μm² per μm³ by 5 eV. The sphere's plasmon needs ε₁ near −3.5 and a small ε₂.", "From 1.66 eV to 2.18 eV, ε₁ is negative for one polarisation and positive for another, and that is the widest of several such stretches. But to count as hyperbolic it has to be larger in size than ε₂ in both, and no such range is 0.05 eV wide. Within that stretch it comes nearest at 1.75 eV, where ε is 8.1 + 28i across c and −12 + 40i along c.", "The remaining notes are on the crystal's structure and ground state.", "The crystal lies 62 meV per atom above another structure of this formula, one from OQMD in space group P6/mmm."]}, "run_times": {"this_property": ["r²SCAN single point with independent-particle optics (6 atoms, 576 k-points, 117 bands, k·p interpolation between the k-points): 30 s on 4 vCPUs (AMD EPYC)."]}}